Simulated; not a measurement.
{"title": "Selective deposition: binding and first reactions of Ru(EtCp)₂ [bis(ethylcyclopentadienyl)ruthenium] on Si₀.₅Ge₀.₅(100), with OH on each dimer's Si and H on its Ge, on alternate sides of the row", "notation": "A star marks what is bound to the surface. EtCp is ethylcyclopentadienyl.", "series": [{"series": "Selective deposition: Ru(EtCp)₂ [bis(ethylcyclopentadienyl)ruthenium] on each surface", "what_changes": "the surface"}, {"series": "Selective deposition: each precursor on Si₀.₅Ge₀.₅(100), with OH on each dimer's Si and H on its Ge, on alternate sides of the row", "what_changes": "the precursor"}], "method": {"slab": "The slab was cut from the bulk crystal, with 7 atomic layers and an H-capped back. The lowest 2 layers and their H are held. The best arrangements from annealing with the learned potential PET-MAD-S were at most 0.01 eV lower in DFT. For this record DFT relaxed all but the 32 held atoms of the slab's 84 (Ge₂₈Si₂₈H₂₄O₄), in a periodic cell of 11.07 by 11.07 Å at 90° (1.22 nm²) that is 32.5 Å high.", "dft": "Plane-wave PAW DFT, with a cutoff of 540 eV (around which the plane waves fade out), a 2×2 mesh of k-points shifted from Γ by 0.5 and 0.5 of a step, Gaussian smearing of 0.01 eV and a dipole correction. Each gas is one molecule in a box, at the same cutoff. Structures were converged on r²SCAN+rVV10's own forces, to 0.03 eV/Å unless a doubt says otherwise, by our optimiser, in which a learned potential only chooses the next point. Each energy is then a single point with a search for lower electronic states, magnetic ones included. The values in HSE06-D3(BJ), optB88-vdW, rev-vdW-DF2 and ωB97M-V are such single points on r²SCAN+rVV10's structures, and not those methods' own minima or saddles. ωB97M-V was run only where r²SCAN+rVV10 gives the slab a gap of over 1.2 eV in all the states concerned.", "search_for_poses": "Poses of the whole molecule were proposed by the learned potential PET-MAD-S 1.6.0 and another learned potential, from 240 starts and by brief heating. DFT relaxed 7 of the lowest. The bound state is the lowest that stayed whole, of those and of the reactions' own starts, and a lower one may exist.", "search_for_reactions": "The sorts of reaction were chosen by rule, from the molecule's groups and the face's sites. Each was searched with the potential PET-MAD (PET-MAD-S 1.6, learned from r²SCAN without spin), with D3(BJ) added, from many docked starts at a few sites of each kind and from the lowest poses, by climbing from half-made bonds and by driving them. A second search with a learned potential proposed further paths. DFT followed the likeliest paths of the likeliest sorts, going by their tops and by how firmly their products are held. A product is its own path's, where one was joined, and a lower one may lie at another site. A saddle has a negative curvature in DFT, and was followed down on both sides. No barrier was searched for between the gas, the bound state and a path's own start. A lower path, or another reaction altogether, may exist.", "warnings": "The optimiser's points go through the program's interface for dynamics, which can warn of a trajectory's energy whenever the search jumps to an unrelated structure. A real change of electronic state at a given structure shows against its single point, and is then listed as a doubt.", "states": "All of these are r²SCAN+rVV10's, unless a key names another method. An atom's number is its place in the cell, and a bonded neighbour is any atom within about 1.3 times the sum of the covalent radii, which at a saddle can be a mere contact. Energies count from the surface before the step, with any arriving gas far away. An imaginary wavenumber is from DFT's curvature along a direction that the optimiser's model gave, so its size is a lower limit. Bader's charges are left out where their basins were doubtful, and on a slab with covalent bonds between like atoms, where their signs can mislead. Löwdin's are on another scale, and are too positive by the electrons that their orbitals miss, as their mean shows. A slab's gap and edges are those of the whole thin slab at its k-points, surface states and underside included, so they aren't the material's own. Those points omit Γ, so they can overstate even the slab's gap, and serve only to compare states. Where a molecule has no bound empty level, its LUMO is a state of its box. The dipole is the whole cell's, and is positive where its positive end is on top. Lists of vibrations hold the other atoms still, and so can give a smaller imaginary one. Positions are those of the molecule and the atoms that hold it, with the vacuum along +z."}, "known_errors": ["This method's transition states missed our check against measurements: r²SCAN+rVV10 put 18 of 19, mostly of small molecules on silicon and metals, lower against the gas than experiments do, and was off by 0.38 eV on average (76% of their mean size, or 3.7 decades in a rate at 250 °C), and rev-vdW-DF2 by 0.30 eV (59%). A second check judged r²SCAN+rVV10's mean errors by pass marks that we fixed beforehand. Its measurements are mostly of small molecules, and its desorptions mostly of weakly bound ones, near 200 K. The 55 free-energy barriers to desorption from metals were 22% off, mostly too high, which passes, but is no better than guessing one value for all (rev-vdW-DF2 was 30% off, mostly too low, and misses). Without Au and Ag r²SCAN+rVV10's error is 32%, which would miss. The 31 on bare oxides and graphite were 18% off, which passes (rev-vdW-DF2 was 29% off, and misses). The 20 prefactors of desorption were 1.5 decades off, mostly too high, which only just passes, but is no better than guessing one value for all. The 16 free-energy barriers to a first reaction on metals were 26% off, mostly too low, which misses (rev-vdW-DF2 was 26% off, mostly too low, and misses). The 14 free-energy barriers to a layer's decomposition on metals were 51% off, mostly too high, which misses, and is no better than guessing one value for all (rev-vdW-DF2 was 50% off, and misses). The worst was four times too high, in a perfect layer that left its fragments no free site, and 3 more layers gave no value. The 10 chances that a precursor reacts at a collision were 4.2 decades off, too high in 8, which misses, and is no better than guessing one value for all (rev-vdW-DF2 was 4.0 decades off, too high in 8, and misses). About half of those references are our estimates from the dose that saturates a face, whereas the calculation is for its best site. The 12 chances that H₂ or CH₄ reacts at a collision with a metal were 1.6 decades off, too high in 12, which passes (rev-vdW-DF2 was 1.0 decades off, too high in 10, and passes). The 43 full layers' densities were 27% off, which misses. On metals the outcome was right for 42 of 43 molecules that react on heating, and 18 of 27 that leave whole, which misses. Another 5 of its slowest cases hadn't ended. No rate was checked for a precursor of Mo, Ru or Hf, on a native oxide, or for any precursor on a layer.", "In r²SCAN+rVV10, 39 bound states moved by 0.02 eV on average (1% of the binding), and by 0.2 eV at most. The tops of 34 fastest reactions moved by 0.11 eV (11% of the barrier): four were lower by 0.1 to 0.5 eV, and three were higher, the worst by 0.8 and 1.2 eV. Once a slower reaction's top fell by 0.5 eV, which made it the fastest. Both searches share their potentials and their rules for sites, so they can miss the same path.", "Outside the rates, energies are electronic ones, extrapolated to no smearing, with no zero-point, thermal or entropy terms and no spin–orbit coupling. They hold for this slab and coverage, and the slab's size wasn't varied for this case.", "The face is one ideal slab, without steps, defects or impurities other than any that its description names, and it carries one such molecule in each cell.", "These are calculated steps on ideal slabs, and no forecast of whether or where a film grows, even where the methods agree. A rule that we built on such steps called 22 of 50 published cases of selective deposition rightly (44%), where always saying “no selectivity” gets 25."], "doubts": ["The alloy is one random arrangement, with each layer half Ge and every dimer Si–Ge, whereas Ge gathers at a real face."], "binding": {"value": {"quantity": "adsorption energy, which is negative where it binds. With its sign turned it's the barrier to desorption, if none lies in the way of adsorption", "eV": {"r²SCAN+rVV10": -0.99, "HSE06-D3(BJ)": -1.07, "optB88-vdW": -1.15, "rev-vdW-DF2": -0.9, "ωB97M-V": -1.05}, "agreement": "The slab's 5 methods with dispersion agree on the sign, and span 0.25 eV, or 25% of r²SCAN+rVV10's value."}, "relaxed_poses_above_the_lowest_in_r²SCAN+rVV10_eV": "0.00, 0.01, 0.03, 0.04, 0.05, 0.05, 0.05. These are the relaxations' own energies, before any search for a lower magnetic state.", "held_by": "no bond or hydrogen bond, going by distances", "shortest_distances_Å": {"its C to the face's H": 2.09}, "states": {"the surface alone": {"bonded_neighbours_Å": {"H74": "O73 0.96", "H80": "O79 0.96"}, "loewdin_charges_e": {"H74": 0.43, "H80": 0.43, "mean of all atoms": 0.04}, "gap_eV": {"r²SCAN+rVV10": 1.48, "HSE06-D3(BJ)": 1.89}, "band_edges_from_the_vacuum_eV": {"r²SCAN+rVV10": {"highest_filled": -4.72, "lowest_empty": -3.24}, "HSE06-D3(BJ)": {"highest_filled": -4.98, "lowest_empty": -3.09}}, "dipole_e_Å": 0.23}, "the free molecule": {"bonded_neighbours_Å": {"Ru85": "10 C at 2.18 to 2.19", "C102": "H109 1.08, C108 1.43, C103 1.43, Ru85 2.18"}, "loewdin_charges_e": {"Ru85": 0.63, "C102": -0.21, "mean of all atoms": 0.04}, "homo_lumo_gap_eV": {"r²SCAN+rVV10": 4.27, "HSE06-D3(BJ)": 5.01}}, "the bound molecule": {"bonded_neighbours_Å": {"H74": "O73 0.97", "H80": "O79 0.97", "Ru85": "10 C at 2.17 to 2.20", "C102": "H109 1.08, C103 1.43, C108 1.43, Ru85 2.18"}, "loewdin_charges_e": {"H74": 0.38, "H80": 0.41, "Ru85": 0.62, "C102": -0.23, "mean of all atoms": 0.03}, "gap_eV": {"r²SCAN+rVV10": 1.48, "HSE06-D3(BJ)": 1.9}, "dipole_e_Å": 0.54}}, "vibrations": {"method": "r²SCAN+rVV10, harmonic, with imaginary wavenumbers written as negative", "moving_atoms": "C14H18Ru", "zero_point_energy_less_the_reactants_eV": 0.03, "wavenumbers_per_cm": [3230, 3227, 3220, 3209, 3207, 3205, 3203, 3193, 3103, 3099, 3097, 3082, 3053, 3037, 3022, 3015, 3007, 2990, 1503, 1502, 1496, 1488, 1485, 1482, 1475, 1467, 1420, 1413, 1402, 1399, 1395, 1387, 1382, 1377, 1338, 1329, 1291, 1280, 1253, 1240, 1228, 1223, 1100, 1078, 1077, 1068, 1063, 1058, 1055, 1048, 1034, 1024, 992, 977, 927, 915, 912, 902, 878, 872, 859, 846, 841, 835, 831, 821, 796, 789, 687, 650, 622, 611, 599, 585, 486, 457, 433, 411, 389, 380, 351, 334, 281, 260, 231, 215, 198, 175, 141, 95, 89, 73, 66, 58, 46, 42, 36, 30, 22]}, "positions_Å": "O73 5.71 5.72 16.64; H74 5.22 5.18 17.28; O79 -0.40 5.83 16.80; H80 0.44 5.48 17.13; Ru85 3.65 4.21 19.25; C86 4.43 3.26 21.05; C87 4.17 2.24 20.07; C88 3.27 1.06 20.26; C89 2.60 0.56 18.99; C90 5.02 2.52 18.95; C91 5.79 3.69 19.24; C92 5.42 4.15 20.53; H93 3.94 3.34 22.01; H94 3.87 0.25 20.70; H95 2.52 1.32 21.01; H96 1.98 1.35 18.57; H97 1.97 -0.31 19.22; H98 3.33 0.26 18.24; H99 5.09 1.92 18.05; H100 6.54 4.13 18.60; H101 5.81 5.02 21.03; C102 1.77 4.25 18.16; C103 1.54 4.73 19.50; C104 0.56 4.15 20.47; C105 -0.85 4.71 20.23; C106 2.34 5.91 19.66; C107 3.04 6.16 18.45; C108 2.69 5.13 17.52; H109 1.29 3.39 17.72; H110 0.55 3.06 20.37; H111 0.89 4.38 21.49; H112 -1.19 4.48 19.22; H113 -0.86 5.79 20.34; H114 -1.56 4.28 20.94; H115 2.39 6.50 20.56; H116 3.72 6.97 18.26; H117 3.04 5.05 16.49"}, "reactions": [{"sort": "exchange of its EtCp with the face's O–H", "equation": "O–H* + Ru(EtCp)₂ → O–Ru(EtCp)* + EtCpH", "reacting_bonds": {"where_the_path's_search_began": "at an OH bonded to one Si, with that group's own hydrogen", "bonds_to_form": ["H74–C106", "Ru85–O73"], "bonds_to_break": ["O73–H74"], "bonds_free_to_break_or_stay": ["Ru85–C102", "Ru85–C103", "Ru85–C106", "Ru85–C107", "Ru85–C108"]}, "outcome": "One saddle was found on the path. The product has a lower form, which a learned potential found and DFT relaxed, and the way to it wasn't calculated.", "doubts": ["Its rate, and any one energy for its whole equation, let the by-product leave as the product takes its settled form, which has more bonds to the face. No barrier to that was searched for, so the rate is an upper limit."], "values": [{"quantity": "barrier, from the bound molecule to the highest saddle", "eV": {"r²SCAN+rVV10": 2.05, "HSE06-D3(BJ)": 2.27, "optB88-vdW": 1.87, "rev-vdW-DF2": 1.95}, "agreement": "The slab's 4 methods with dispersion span 0.40 eV, or 20% of r²SCAN+rVV10's value."}, {"quantity": "energy of the highest saddle, from the reactants apart", "eV": {"r²SCAN+rVV10": 1.05, "HSE06-D3(BJ)": 1.19, "optB88-vdW": 0.73, "rev-vdW-DF2": 1.05}, "agreement": "The slab's 4 methods with dispersion agree on the sign, and span 0.46 eV, or 44% of r²SCAN+rVV10's value."}, {"quantity": "reaction energy with all the products on the surface, from the reactants apart", "eV": {"r²SCAN+rVV10": 0.3, "HSE06-D3(BJ)": 0.48, "optB88-vdW": 0.0, "rev-vdW-DF2": 0.33}, "agreement": "The slab's 4 methods with dispersion span 0.48 eV, or 160% of r²SCAN+rVV10's value."}, {"quantity": "reaction energy with the by-product in the gas, from the reactants apart", "eV": {"r²SCAN+rVV10": 2.05, "HSE06-D3(BJ)": 2.07, "optB88-vdW": 1.74, "rev-vdW-DF2": 1.96}, "agreement": "The slab's 4 methods with dispersion agree on the sign, and span 0.33 eV, or 16% of r²SCAN+rVV10's value."}, {"quantity": "the same, with the product in its settled form", "eV": {"r²SCAN+rVV10": 1.43, "HSE06-D3(BJ)": 1.53, "optB88-vdW": 1.17, "rev-vdW-DF2": 1.35}, "agreement": "The slab's 4 methods with dispersion agree on the sign, and span 0.36 eV, or 25% of r²SCAN+rVV10's value."}, {"quantity": "desorption energy of the by-product, which includes the surface's relaxation afterwards, with no barrier searched for", "eV": {"r²SCAN+rVV10": 1.76, "HSE06-D3(BJ)": 1.6, "optB88-vdW": 1.74, "rev-vdW-DF2": 1.63}, "agreement": "The slab's 4 methods with dispersion agree on the sign, and span 0.16 eV, or 9% of r²SCAN+rVV10's value."}], "states": [{"state": "the path's start", "is": "a minimum", "energy_eV": -0.82, "lengths_Å": {"H74–C106": 2.46, "Ru85–O73": 3.59, "O73–H74": 0.98, "Ru85–C102": 2.17, "Ru85–C103": 2.21, "Ru85–C106": 2.21, "Ru85–C107": 2.19, "Ru85–C108": 2.17}, "bonded_neighbours_Å": {"O73": "H74 0.98, Si49 1.64", "H74": "O73 0.98", "Ru85": "10 C at 2.17 to 2.22", "C102": "H109 1.08, C108 1.43, C103 1.43, Ru85 2.17", "C103": "C102 1.43, C106 1.43, C104 1.50, Ru85 2.21", "C106": "H115 1.08, C107 1.43, C103 1.43, Ru85 2.21", "C107": "H116 1.08, C108 1.43, C106 1.43, Ru85 2.19", "C108": "H117 1.08, C107 1.43, C102 1.43, Ru85 2.17"}, "loewdin_charges_e": {"O73": -0.73, "H74": 0.37, "Ru85": 0.62, "C102": -0.2, "C103": 0.0, "C106": -0.2, "C107": -0.17, "C108": -0.19, "mean of all atoms": 0.03}, "gap_eV": {"r²SCAN+rVV10": 1.49, "HSE06-D3(BJ)": 1.9}, "dipole_e_Å": 0.47}, {"state": "the saddle", "is": "a saddle", "energy_eV": 1.05, "lengths_Å": {"H74–C106": 1.14, "Ru85–O73": 2.85, "O73–H74": 1.75, "Ru85–C102": 2.19, "Ru85–C103": 2.25, "Ru85–C106": 2.42, "Ru85–C107": 2.22, "Ru85–C108": 2.19}, "angles_deg": {"O73–H74–C106": 159, "Ru85–C106–H74": 76, "H74–O73–Ru85": 58, "C102–Ru85–O73": 119, "C103–Ru85–O73": 83, "C106–Ru85–O73": 65, "C107–Ru85–O73": 90, "C108–Ru85–O73": 125}, "imaginary_wavenumber_per_cm": 266, "bonded_neighbours_Å": {"O73": "Si49 1.59", "H74": "C106 1.14", "Ru85": "10 C at 2.12 to 2.42", "C102": "H109 1.08, C103 1.41, C108 1.43, Ru85 2.19", "C103": "C102 1.41, C104 1.49, C106 1.50, Ru85 2.25", "C106": "H115 1.10, H74 1.14, C107 1.49, C103 1.50, Ru85 2.42", "C107": "H116 1.08, C108 1.40, C106 1.49, Ru85 2.22", "C108": "H117 1.08, C107 1.40, C102 1.43, Ru85 2.19"}, "loewdin_charges_e": {"O73": -0.86, "H74": 0.24, "Ru85": 0.76, "C102": -0.16, "C103": 0.04, "C106": -0.3, "C107": -0.14, "C108": -0.14, "mean of all atoms": 0.03}, "gap_eV": {"r²SCAN+rVV10": 1.14, "HSE06-D3(BJ)": 1.76}, "dipole_e_Å": 1.15}, {"state": "the path's end", "is": "a minimum", "energy_eV": 0.3, "lengths_Å": {"H74–C106": 1.09, "Ru85–O73": 2.12, "O73–H74": 2.28, "Ru85–C102": 2.17, "Ru85–C103": 2.3, "Ru85–C106": 2.75, "Ru85–C107": 2.24, "Ru85–C108": 2.15}, "bonded_neighbours_Å": {"O73": "Si49 1.60, Ru85 2.12", "H74": "C106 1.09", "Ru85": "O73 2.12, 9 C at 2.15 to 2.30", "C102": "H109 1.08, C103 1.41, C108 1.43, Ru85 2.17", "C103": "C102 1.41, C104 1.49, C106 1.52, Ru85 2.30", "C106": "H74 1.09, H115 1.10, C107 1.50, C103 1.52", "C107": "H116 1.08, C108 1.41, C106 1.50, Ru85 2.24", "C108": "H117 1.08, C107 1.41, C102 1.43, Ru85 2.15"}, "loewdin_charges_e": {"O73": -0.81, "H74": 0.19, "Ru85": 0.85, "C102": -0.16, "C103": 0.01, "C106": -0.26, "C107": -0.17, "C108": -0.15, "mean of all atoms": 0.03}, "gap_eV": {"r²SCAN+rVV10": 1.46, "HSE06-D3(BJ)": 1.88}, "dipole_e_Å": 0.99}, {"state": "the surface after the step", "is": "a minimum", "lengths_Å": {"Ru85–O73": 1.91}, "bonded_neighbours_Å": {"O73": "Si49 1.63, Ru85 1.91", "Ru85": "O73 1.91, C86 2.08, C87 2.10, C92 2.10, C90 2.14, C91 2.15"}, "loewdin_charges_e": {"O73": -0.8, "Ru85": 0.59, "mean of all atoms": 0.04}, "gap_eV": {"r²SCAN+rVV10": 1.47, "HSE06-D3(BJ)": 1.89}, "band_edges_from_the_vacuum_eV": {"r²SCAN+rVV10": {"highest_filled": -4.21, "lowest_empty": -2.73}, "HSE06-D3(BJ)": {"highest_filled": -4.43, "lowest_empty": -2.54}}, "dipole_e_Å": 0.57}, {"state": "the leaving gas", "is": "a molecule of C₇H₁₀", "lengths_Å": {"H74–C106": 1.1}, "bonded_neighbours_Å": {"H74": "C106 1.10", "C102": "H109 1.08, C103 1.35, C108 1.46", "C103": "C102 1.35, C104 1.49, C106 1.50", "C106": "H115 1.10, H74 1.10, C107 1.50, C103 1.50", "C107": "H116 1.08, C108 1.35, C106 1.50", "C108": "H117 1.08, C107 1.35, C102 1.46"}, "loewdin_charges_e": {"H74": 0.22, "C102": -0.17, "C103": 0.06, "C106": -0.28, "C107": -0.15, "C108": -0.13, "mean of all atoms": 0.04}, "homo_lumo_gap_eV": {"r²SCAN+rVV10": 3.97, "HSE06-D3(BJ)": 4.78}}, {"state": "the settled product", "bonded_neighbours_Å": {"O73": "Si49 1.63, Ru85 2.01", "Ru85": "H78 1.69, O73 2.01, C92 2.13, C87 2.14, C90 2.15, C91 2.16, C86 2.17, Ge52 2.64"}, "loewdin_charges_e": {"O73": -0.78, "Ru85": 0.65, "mean of all atoms": 0.04}, "gap_eV": {"r²SCAN+rVV10": 1.46, "HSE06-D3(BJ)": 1.91}, "dipole_e_Å": 0.51}], "vibrations_at_its_top": {"method": "r²SCAN+rVV10, harmonic, with imaginary wavenumbers written as negative", "moving_atoms": "C14H19ORu", "zero_point_energy_less_the_reactants_eV": -0.01, "wavenumbers_per_cm": [3248, 3238, 3221, 3212, 3209, 3197, 3195, 3127, 3092, 3088, 3067, 3030, 3028, 3017, 2989, 2988, 2971, 2945, 2383, 1511, 1502, 1499, 1496, 1493, 1474, 1468, 1455, 1448, 1416, 1406, 1403, 1395, 1391, 1380, 1376, 1337, 1330, 1317, 1288, 1279, 1261, 1244, 1219, 1209, 1109, 1103, 1093, 1091, 1081, 1076, 1061, 1054, 1036, 1029, 995, 982, 964, 933, 927, 919, 897, 893, 881, 867, 861, 849, 843, 827, 804, 796, 777, 770, 630, 608, 604, 594, 578, 481, 443, 432, 410, 387, 361, 350, 345, 290, 267, 251, 230, 224, 217, 206, 193, 163, 116, 104, 83, 73, 64, 58, 55, 41, 32, 28, -268]}, "positions_Å": {"the saddle": "Si49 6.06 5.08 15.30; O73 5.71 5.45 16.80; H74 4.07 5.92 17.18; Ru85 4.39 4.57 19.17; C86 6.26 3.42 18.83; C87 6.45 4.30 19.94; C88 7.53 5.32 20.11; C89 8.38 5.51 18.86; C90 5.45 3.95 20.90; C91 4.67 2.85 20.38; C92 5.19 2.52 19.09; H93 6.81 3.47 17.91; H94 7.09 6.28 20.41; H95 8.17 5.02 20.95; H96 8.92 4.58 18.64; H97 9.12 6.30 19.02; H98 7.76 5.76 18.00; H99 5.31 4.41 21.87; H100 3.86 2.36 20.88; H101 4.85 1.74 18.43; C102 2.95 5.90 20.15; C103 3.55 6.67 19.14; C104 4.30 7.94 19.34; C105 5.45 8.17 18.37; C106 3.13 6.12 17.80; C107 2.43 4.86 18.17; C108 2.25 4.80 19.56; H109 3.01 6.10 21.21; H110 3.58 8.77 19.24; H111 4.66 7.98 20.37; H112 5.08 8.25 17.34; H113 6.15 7.34 18.38; H114 5.98 9.10 18.63; H115 2.55 6.81 17.17; H116 2.02 4.17 17.45; H117 1.70 4.04 20.10", "the surface after the step": "Si49 6.05 5.08 15.14; O73 5.60 5.45 16.67; Ru85 5.29 4.59 18.35; C86 6.34 2.94 19.06; C87 6.50 4.04 19.97; C88 7.78 4.73 20.33; C89 8.76 4.86 19.17; C90 5.20 4.37 20.47; C91 4.24 3.51 19.87; C92 4.94 2.62 19.00; H93 7.12 2.44 18.50; H94 7.54 5.72 20.72; H95 8.25 4.18 21.15; H96 9.07 3.88 18.80; H97 9.66 5.40 19.49; H98 8.30 5.41 18.34; H99 4.98 5.19 21.14; H100 3.18 3.56 20.01; H101 4.50 1.85 18.37"}}, {"sort": "exchange of its EtCp with the face's Ge–H", "equation": "Ge–H* + Ru(EtCp)₂ → Ge–Ru(EtCp)* + EtCpH", "reacting_bonds": {"where_the_path's_search_began": "at a GeH bonded to three Si, with that group's own hydrogen", "bonds_to_form": ["H75–C86", "Ru85–Ge50"], "bonds_to_break": ["Ge50–H75"], "bonds_free_to_break_or_stay": ["Ru85–C86", "Ru85–C87", "Ru85–C90", "Ru85–C91", "Ru85–C92"]}, "outcome": "One saddle was found on the path. Another proposed path has a saddle 0.16 eV lower in r²SCAN+rVV10, but was passed over, as its product was poorer or its other stages higher or not found.", "doubts": ["Some of these results are doubtful; see the notes after them."], "values": [{"quantity": "barrier, from the bound molecule to the highest saddle", "eV": {"r²SCAN+rVV10": 2.1, "HSE06-D3(BJ)": 2.19, "optB88-vdW": 1.87, "rev-vdW-DF2": 1.9}, "agreement": "The slab's 4 methods with dispersion span 0.32 eV, or 15% of r²SCAN+rVV10's value."}, {"quantity": "energy of the highest saddle, from the reactants apart", "eV": {"r²SCAN+rVV10": 1.1, "HSE06-D3(BJ)": 1.12, "optB88-vdW": 0.72, "rev-vdW-DF2": 1.0}, "agreement": "The slab's 4 methods with dispersion agree on the sign, and span 0.40 eV, or 36% of r²SCAN+rVV10's value."}, {"quantity": "reaction energy with all the products on the surface, from the reactants apart", "eV": {"r²SCAN+rVV10": -0.22, "HSE06-D3(BJ)": -0.24, "optB88-vdW": -0.49, "rev-vdW-DF2": -0.21}, "agreement": "The slab's 4 methods with dispersion agree on the sign, and span 0.28 eV, or 127% of r²SCAN+rVV10's value."}, {"quantity": "reaction energy with the by-product in the gas, from the reactants apart", "eV": {"r²SCAN+rVV10": 1.57, "HSE06-D3(BJ)": 1.51, "optB88-vdW": 1.32, "rev-vdW-DF2": 1.48}, "agreement": "The slab's 4 methods with dispersion agree on the sign, and span 0.25 eV, or 16% of r²SCAN+rVV10's value."}, {"quantity": "desorption energy of the by-product, which includes the surface's relaxation afterwards, with no barrier searched for", "eV": {"r²SCAN+rVV10": 1.79, "HSE06-D3(BJ)": 1.75, "optB88-vdW": 1.8, "rev-vdW-DF2": 1.7}, "agreement": "The slab's 4 methods with dispersion agree on the sign, and span 0.10 eV, or 6% of r²SCAN+rVV10's value."}], "states": [{"state": "the saddle", "is": "a saddle", "energy_eV": 1.1, "lengths_Å": {"H75–C86": 1.13, "Ru85–Ge50": 3.89, "Ge50–H75": 2.71, "Ru85–C86": 2.34, "Ru85–C87": 2.22, "Ru85–C90": 2.19, "Ru85–C91": 2.19, "Ru85–C92": 2.2}, "angles_deg": {"Ge50–H75–C86": 153, "Ru85–C86–H75": 72, "H75–Ge50–Ru85": 34, "C86–Ru85–Ge50": 69, "C87–Ru85–Ge50": 79, "C90–Ru85–Ge50": 116, "C91–Ru85–Ge50": 132, "C92–Ru85–Ge50": 100}, "imaginary_wavenumber_per_cm": 370, "bonded_neighbours_Å": {"Ge50": "Si47 2.45, Si42 2.47, Si53 2.50", "H75": "C86 1.13", "Ru85": "10 C at 2.14 to 2.34", "C86": "H93 1.10, H75 1.13, C92 1.49, C87 1.50, Ru85 2.34", "C87": "C90 1.41, C88 1.49, C86 1.50, Ru85 2.22", "C90": "H99 1.08, C87 1.41, C91 1.43, Ru85 2.19", "C91": "H100 1.08, C92 1.40, C90 1.43, Ru85 2.19", "C92": "H101 1.08, C91 1.40, C86 1.49, Ru85 2.20"}, "loewdin_charges_e": {"Ge50": -0.41, "H75": 0.2, "Ru85": 0.7, "C86": -0.28, "C87": 0.04, "C90": -0.17, "C91": -0.15, "C92": -0.18, "mean of all atoms": 0.03}, "gap_eV": {"r²SCAN+rVV10": 0.5, "HSE06-D3(BJ)": 0.93}, "dipole_e_Å": 1.46}, {"state": "the path's end", "is": "a minimum", "energy_eV": -0.22, "lengths_Å": {"H75–C86": 1.08, "Ru85–Ge50": 2.6, "Ge50–H75": 2.87, "Ru85–C86": 2.81, "Ru85–C87": 2.3, "Ru85–C90": 2.16, "Ru85–C91": 2.14, "Ru85–C92": 2.25}, "bonded_neighbours_Å": {"Ge50": "Si42 2.49, Si47 2.53, Si53 2.54, Ru85 2.60", "H75": "C86 1.08", "Ru85": "9 C at 2.14 to 2.30, Ge50 2.60", "C86": "H75 1.08, H93 1.10, C92 1.50, C87 1.53", "C87": "C90 1.42, C88 1.49, C86 1.53, Ru85 2.30", "C90": "H99 1.08, C87 1.42, C91 1.43, Ru85 2.16", "C91": "H100 1.08, C92 1.42, C90 1.43, Ru85 2.14", "C92": "H101 1.08, C91 1.42, C86 1.50, Ru85 2.25"}, "loewdin_charges_e": {"Ge50": -0.14, "H75": 0.18, "Ru85": 0.67, "C86": -0.24, "C87": 0.01, "C90": -0.17, "C91": -0.15, "C92": -0.24, "mean of all atoms": 0.03}, "gap_eV": {"r²SCAN+rVV10": 1.44, "HSE06-D3(BJ)": 1.86}, "dipole_e_Å": 0.72}, {"state": "the surface after the step", "is": "a minimum", "lengths_Å": {"Ru85–Ge50": 2.48}, "bonded_neighbours_Å": {"Ge50": "Si47 2.40, Si42 2.40, Si53 2.43, Ru85 2.48", "Ru85": "C106 2.09, C103 2.11, C107 2.12, C108 2.13, C102 2.19, O79 2.16, Ge50 2.48"}, "loewdin_charges_e": {"Ge50": -0.3, "Ru85": 0.52, "mean of all atoms": 0.04}, "gap_eV": {"r²SCAN+rVV10": 1.46, "HSE06-D3(BJ)": 1.88}, "band_edges_from_the_vacuum_eV": {"r²SCAN+rVV10": {"highest_filled": -4.2, "lowest_empty": -2.74}, "HSE06-D3(BJ)": {"highest_filled": -4.44, "lowest_empty": -2.56}}, "dipole_e_Å": 0.58, "other_bonds_since_the_reactants": "O79–Ru85 formed"}], "notes_on_the_results": {"doubts": ["In the saddle the molecule comes within 2.9 Å of its periodic image, so the values are those of a crowded layer."]}}, {"sort": "scission of its Ru–EtCp bond", "equation": "Ru(EtCp)₂ → Ru(EtCp)* + EtCp*, with further changes of bonds, opening one of the face's Si–Ge bonds", "outcome": "DFT joined no sound path from the reactants to the product. A further search near the proposed top found a saddle.", "doubts": ["Some of these results are doubtful; see the notes after them."], "values": [{"quantity": "barrier, from the bound molecule to the highest saddle", "eV": {"r²SCAN+rVV10": 3.41, "HSE06-D3(BJ)": 3.57, "optB88-vdW": 3.11, "rev-vdW-DF2": 3.23}, "agreement": "The slab's 4 methods with dispersion span 0.46 eV, or 13% of r²SCAN+rVV10's value."}, {"quantity": "energy of the highest saddle, from the reactants apart", "eV": {"r²SCAN+rVV10": 2.42, "HSE06-D3(BJ)": 2.5, "optB88-vdW": 1.97, "rev-vdW-DF2": 2.33}, "agreement": "The slab's 4 methods with dispersion agree on the sign, and span 0.53 eV, or 22% of r²SCAN+rVV10's value."}, {"quantity": "reaction energy with all the products on the surface, from the reactants apart", "eV": {"r²SCAN+rVV10": 0.93, "HSE06-D3(BJ)": 1.2, "optB88-vdW": 0.34, "rev-vdW-DF2": 0.75}, "agreement": "The slab's 4 methods with dispersion agree on the sign, and span 0.86 eV, or 92% of r²SCAN+rVV10's value."}], "notes": ["HSE06-D3(BJ)'s values are less sure, since the program warned of the surface after the step and the saddle (dispersion reference change)."], "states": [{"state": "the saddle", "lengths_Å": {"Ru85–Ge50": 2.47, "C91–Si53": 1.98, "Ru85–C86": 4.21, "Ru85–C87": 4.6, "Ru85–C90": 4.04, "Ru85–C91": 3.15, "Ru85–C92": 3.31, "Ge50–Si53": 3.92}, "imaginary_wavenumber_per_cm": 95, "bonded_neighbours_Å": {"Ge50": "H75 1.57, Si42 2.42, Si47 2.43, Ru85 2.47", "Si53": "O79 1.66, C91 1.98, Ru85 2.38, Ge46 2.44, Ge45 2.81", "Ru85": "C107 2.14, C106 2.18, C108 2.19, C102 2.21, C103 2.29, Si53 2.38, Ge50 2.47", "C86": "H93 1.08, C92 1.36, C87 1.45", "C87": "C90 1.37, C86 1.45, C88 1.49", "C90": "H99 1.08, C87 1.37, C91 1.47", "C91": "H100 1.11, C90 1.47, C92 1.49, Si53 1.98", "C92": "H101 1.08, C86 1.36, C91 1.49"}, "loewdin_charges_e": {"Ge50": -0.11, "Si53": 0.74, "Ru85": 0.49, "C86": -0.18, "C87": 0.05, "C90": -0.18, "C91": -0.31, "C92": -0.13, "mean of all atoms": 0.03}, "gap_eV": {"r²SCAN+rVV10": 0.47, "HSE06-D3(BJ)": 0.87}, "dipole_e_Å": 0.57}, {"state": "the surface after the step", "is": "a minimum", "energy_eV": 0.93, "lengths_Å": {"Ru85–Ge41": 2.46, "C91–Si49": 1.96, "Ru85–C86": 4.56, "Ru85–C87": 4.52, "Ru85–C90": 4.13, "Ru85–C91": 3.81, "Ru85–C92": 4.21, "Ge41–Si49": 3.42}, "bonded_neighbours_Å": {"Ge41": "Ru85 2.46, Ge36 2.52, Ge33 2.58, Si42 2.74", "Si49": "O73 1.68, C91 1.96, Ge52 2.43, Ru85 2.44", "Ru85": "C108 2.15, C102 2.17, C107 2.23, C103 2.33, C106 2.33, Si49 2.44, Ge41 2.46, Ge56 2.46", "C86": "H93 1.08, C92 1.36, C87 1.45", "C87": "C90 1.36, C86 1.45, C88 1.49", "C90": "H99 1.08, C87 1.36, C91 1.48", "C91": "H100 1.10, C92 1.47, C90 1.48, Si49 1.96", "C92": "H101 1.08, C86 1.36, C91 1.47"}, "loewdin_charges_e": {"Ge41": -0.05, "Si49": 0.79, "Ru85": 0.49, "C86": -0.17, "C87": 0.04, "C90": -0.19, "C91": -0.33, "C92": -0.14, "mean of all atoms": 0.03}, "gap_eV": {"r²SCAN+rVV10": 0.5, "HSE06-D3(BJ)": 0.88}, "band_edges_from_the_vacuum_eV": {"r²SCAN+rVV10": {"highest_filled": -4.32, "lowest_empty": -3.82}, "HSE06-D3(BJ)": {"highest_filled": -4.49, "lowest_empty": -3.61}}, "dipole_e_Å": 0.52, "other_bonds_since_the_reactants": "Ge41–Si42, Si49–Ru85 and Ge56–Ru85 formed, and Ge41–Ge56 and Si42–Si49 parted"}], "notes_on_the_results": {"doubts": ["Its saddle is that of one stage of the reaction, and wasn't joined to the reactants and the product, so a higher one may lie on the way.", "By the surface after the step, Ge41–Ge56 and Si42–Si49 parted too. The energies include that.", "In the surface after the step the molecule comes within 2.4 Å of its periodic image, so the values are those of a crowded layer."]}}], "rates": {"about": "Rates are by transition-state theory, from each named method's energies on r²SCAN+rVV10's structures, with a value for each temperature. The spread is the range of the methods' logarithms. rev-vdW-DF2 and optB88-vdW are close kin, so their agreement shows little. Gases are ideal, with their translation, rigid rotation, symmetry number and spin. Calculated vibrations are r²SCAN+rVV10's harmonic ones, of the whole molecule and of the surface's light atoms that it engages. A small imaginary one counts as real, and any under 50 cm⁻¹ is raised to that. Estimated vibrations come from a rule of ours, which turns a gas's rigid motions into soft vibrations and is fitted to calculated ones, so their prefactors are only typical ones. On 919 calculated states, most of them outside that fit, it misses the free energy's thermal part by 12% on average (about 13-fold in a rate at 280 °C), and by far more with bulky ligands, so it's shifted to match a like calculated state where there is one. Every site is taken to cover 0.2 nm², to match the calculated one, to ignore its neighbours and to trap each molecule that strikes it while it's empty. Desorption follows from that by detailed balance. “At once” marks a constant over kT/h, about 10¹³ s⁻¹, where this theory fails and no spread is given. A reaction's rate is how fast an unreacted site is converted for good, if that were its only reaction. A product can fall back until its by-product leaves, or until a further step uses it up, which is assumed to take a second. Only the time that a site spends unreacted is counted, so a rate can exceed that step's. The rate includes the wait for a molecule, so it can't exceed the collisions, and methods that all reach that limit may still differ on the barrier. Tunnelling, other conformers and a weakly bound molecule's free gliding are left out, so the spread isn't the whole error. These are single steps on an ideal face, and not rates of growth.", "celsius": [150, 250, 350, 450], "gas_pressure_Pa": 10, "log10_collisions_with_a_site_per_second": [4.2, 4.1, 4.1, 4.1], "the_whole_molecule": {"vibrations": "calculated", "entropy_of_adsorption_J_per_mol_K_at_250_C_and_1_bar": -183, "desorption": {"log10_prefactor_per_second_at_250_C": 17.5, "arrhenius_activation_energy_eV_at_250_C": {"r²SCAN+rVV10": 0.88, "rev-vdW-DF2": 0.78, "optB88-vdW": 1.03, "HSE06-D3(BJ)": 0.96, "ωB97M-V": 0.93}, "log10_rate_constant_per_second": {"r²SCAN+rVV10": [7.0, 9.0, 10.4, 11.3], "rev-vdW-DF2": [8.1, 9.9, 11.1, 11.9], "optB88-vdW": [5.2, 7.6, 9.1, 10.2], "HSE06-D3(BJ)": [6.0, 8.2, 9.7, 10.7], "ωB97M-V": [6.3, 8.5, 9.9, 10.9], "spread": [2.9, 2.3, 2.0, 1.7]}}, "log10_share_of_sites_taken_if_it_did_not_react": {"r²SCAN+rVV10": [-2.8, -4.9, -6.3, -7.2], "rev-vdW-DF2": [-3.9, -5.8, -7.0, -7.9], "optB88-vdW": [-1.0, -3.4, -5.0, -6.2], "HSE06-D3(BJ)": [-1.9, -4.1, -5.6, -6.7], "ωB97M-V": [-2.1, -4.3, -5.8, -6.8], "spread": [2.9, 2.4, 2.0, 1.7]}}, "reactions": [{"equation": "O–H* + Ru(EtCp)₂ → O–Ru(EtCp)* + EtCpH", "vibrations": "calculated", "over_its_transition_state_from_the_bound_molecule": {"log10_prefactor_per_second_at_250_C": 11.6, "arrhenius_activation_energy_eV_at_250_C": {"r²SCAN+rVV10": 1.98, "rev-vdW-DF2": 1.88, "optB88-vdW": 1.81, "HSE06-D3(BJ)": 2.2}, "log10_rate_constant_per_second": {"r²SCAN+rVV10": [-12.1, -7.5, -4.5, -2.3], "rev-vdW-DF2": [-10.9, -6.6, -3.7, -1.6], "optB88-vdW": [-10.0, -5.9, -3.1, -1.1], "HSE06-D3(BJ)": [-14.7, -9.7, -6.3, -3.8], "spread": [4.7, 3.8, 3.2, 2.7]}}, "log10_reverse_rate_constant_per_second": {"r²SCAN+rVV10": [5.3, 6.9, 7.9, 8.7], "rev-vdW-DF2": [5.8, 7.3, 8.3, 9.0], "optB88-vdW": [5.6, 7.1, 8.1, 8.9], "HSE06-D3(BJ)": [5.7, 7.2, 8.2, 9.0], "spread": [0.5, 0.4, 0.4, 0.3]}, "log10_chance_that_a_colliding_molecule_reacts_before_it_leaves": {"r²SCAN+rVV10": [-19.1, -16.6, -14.8, -13.6], "rev-vdW-DF2": [-19.0, -16.5, -14.8, -13.5], "optB88-vdW": [-15.2, -13.4, -12.2, -11.3], "HSE06-D3(BJ)": [-20.7, -17.9, -16.0, -14.6], "spread": [5.5, 4.5, 3.8, 3.3]}, "log10_rate_per_site_per_second_if_it_were_the_only_reaction": {"r²SCAN+rVV10": [-14.9, -12.4, -10.7, -9.5], "rev-vdW-DF2": [-14.8, -12.4, -10.7, -9.5], "optB88-vdW": [-11.1, -9.3, -8.1, -7.2], "HSE06-D3(BJ)": [-16.6, -13.8, -11.9, -10.5], "spread": [5.5, 4.5, 3.8, 3.3]}}, {"equation": "Ge–H* + Ru(EtCp)₂ → Ge–Ru(EtCp)* + EtCpH", "vibrations": "calculated", "over_its_transition_state_from_the_bound_molecule": {"log10_prefactor_per_second_at_250_C": 12.7, "arrhenius_activation_energy_eV_at_250_C": {"r²SCAN+rVV10": 2.14, "rev-vdW-DF2": 1.94, "optB88-vdW": 1.91, "HSE06-D3(BJ)": 2.23}, "log10_rate_constant_per_second": {"r²SCAN+rVV10": [-12.8, -7.9, -4.6, -2.2], "rev-vdW-DF2": [-10.4, -6.0, -3.0, -0.8], "optB88-vdW": [-10.0, -5.7, -2.7, -0.6], "HSE06-D3(BJ)": [-13.9, -8.8, -5.3, -2.8], "spread": [3.9, 3.1, 2.6, 2.2]}}, "log10_reverse_rate_constant_per_second": {"r²SCAN+rVV10": [-1.1, 1.8, 3.8, 5.2], "rev-vdW-DF2": [0.3, 2.9, 4.7, 6.0], "optB88-vdW": [0.3, 2.9, 4.7, 6.0], "HSE06-D3(BJ)": [-1.5, 1.5, 3.5, 5.0], "spread": [1.8, 1.4, 1.2, 1.0]}, "desorption_of_its_by_product": {"log10_prefactor_per_second_at_250_C": 19.4, "arrhenius_activation_energy_eV_at_250_C": {"r²SCAN+rVV10": 1.67, "rev-vdW-DF2": 1.57, "optB88-vdW": 1.67, "HSE06-D3(BJ)": 1.62}, "log10_rate_constant_per_second": {"r²SCAN+rVV10": [-0.5, 3.4, 5.9, 7.8], "rev-vdW-DF2": [0.7, 4.3, 6.7, 8.4], "optB88-vdW": [-0.5, 3.3, 5.9, 7.7], "HSE06-D3(BJ)": [0.1, 3.8, 6.3, 8.1], "spread": [1.2, 1.0, 0.8, 0.7]}}, "log10_chance_that_a_colliding_molecule_reacts_before_it_leaves": {"r²SCAN+rVV10": [-19.8, -16.9, -15.0, -13.5], "rev-vdW-DF2": [-18.6, -15.9, -14.1, -12.8], "optB88-vdW": [-15.6, -13.4, -11.9, -10.9], "HSE06-D3(BJ)": [-19.9, -17.0, -15.0, -13.6], "spread": [4.3, 3.6, 3.1, 2.7]}, "log10_rate_per_site_per_second_if_it_were_the_only_reaction": {"r²SCAN+rVV10": [-15.6, -12.8, -10.9, -9.4], "rev-vdW-DF2": [-14.4, -11.8, -10.0, -8.7], "optB88-vdW": [-11.5, -9.3, -7.8, -6.8], "HSE06-D3(BJ)": [-15.7, -12.9, -10.9, -9.5], "spread": [4.2, 3.6, 3.1, 2.7]}}, {"equation": "Ru(EtCp)₂ → Ru(EtCp)* + EtCp*, with further changes of bonds, opening one of the face's Si–Ge bonds", "note": "By r²SCAN+rVV10 at 350 °C its product mostly falls back, so its rate rests on the assumed further step, and would be higher if that is quicker.", "vibrations": "calculated and estimated", "over_its_transition_state_from_the_bound_molecule": {"log10_prefactor_per_second_at_250_C": 12.7, "log10_rate_constant_per_second": {"r²SCAN+rVV10": [-28.4, -20.6, -15.2, -11.4], "rev-vdW-DF2": [-26.3, -18.8, -13.8, -10.1], "optB88-vdW": [-24.9, -17.7, -12.8, -9.3], "HSE06-D3(BJ)": [-30.4, -22.1, -16.5, -12.5], "spread": [5.5, 4.4, 3.7, 3.2]}}, "log10_rate_per_site_per_second_if_it_were_the_only_reaction": {"r²SCAN+rVV10": [-31.2, -25.4, -22.3, -21.0], "rev-vdW-DF2": [-30.2, -24.6, -21.0, -19.8], "optB88-vdW": [-25.9, -21.1, -18.0, -16.9], "HSE06-D3(BJ)": [-32.2, -26.6, -24.3, -22.9], "spread": [6.3, 5.5, 6.3, 6.0]}}]}, "run_times": ["placing of the adsorbate's starts, by geometry alone: 5 s on 4 vCPUs (AMD EPYC).", "relaxations with a learned potential, and not DFT, 2 runs (117 atoms): 5 to 52 s each on one shared H100.", "anneals by molecular dynamics, and relaxations with a learned potential, and not DFT, 4 runs (100 to 117 atoms): 42 to 53 s each on one shared H100.", "search for poses with the learned potential PET-MAD-S 1.6.0 and D3 (117 atoms): 1,683 s on 16 vCPUs (AMD EPYC).", "r²SCAN+rVV10 relaxation, with the learned potential PET-MAD choosing the steps, 19 runs (84 to 117 atoms): 63 to 879 s each on 16 vCPUs (AMD EPYC, Intel Xeon).", "r²SCAN+rVV10 single point, with a search for lower electronic states, 21 runs (84 to 117 atoms): 100 to 875 s each on 16 vCPUs (AMD EPYC, Intel Xeon).", "r²SCAN+rVV10 relaxation of a molecule in the DFT code, with the learned potential PET-MAD choosing the steps, 2 runs (33 atoms): 48 to 336 s each on 16 vCPUs (AMD EPYC).", "r²SCAN+rVV10 single point of a molecule in the DFT code, with a search for lower electronic states (33 atoms): 36 s on 16 vCPUs (AMD EPYC).", "search for the step's paths with the learned potential PET-MAD and D3(BJ), 3 runs (117 atoms): 6,409 to 8,324 s each on 16 vCPUs (AMD EPYC, Intel Xeon).", "first guesses at the step's saddles with the learned potential PET-MAD and D3(BJ), 3 runs (117 atoms): 464 to 536 s each on 16 vCPUs (AMD EPYC, Intel Xeon).", "searches for saddles and their ends with a learned potential, and not DFT, 9 runs (117 atoms): 14 to 684 s each on one shared H100.", "turning groups about their bonds, with no energies, 3 runs: 2 to 4 s each on 4 vCPUs (Intel Xeon).", "checks of the proposed structures with the learned potential PET-MAD and D3(BJ), 3 runs (117 atoms): 196 to 324 s each on 8 vCPUs (AMD EPYC, Intel Xeon).", "r²SCAN+rVV10 search for saddles and their ends in the DFT code, with the learned potential PET-MAD choosing the steps, 3 runs (117 atoms): 2,552 to 11,143 s each on 32 vCPUs (AMD EPYC).", "r²SCAN+rVV10 relaxation of a molecule in the DFT code, with the learned potential PET-MAD choosing the steps, 2 runs (17 atoms): 29 to 61 s each on 8 vCPUs (AMD EPYC, Intel Xeon).", "r²SCAN+rVV10 single point of a molecule in the DFT code, with a search for lower electronic states, 2 runs (17 atoms): 56 to 150 s each on 8 vCPUs (AMD EPYC, Intel Xeon).", "rev-vdW-DF2 single point of a molecule in the DFT code, with a search for lower electronic states (33 atoms): 32 s on 16 vCPUs (AMD EPYC).", "optB88-vdW single point of a molecule in the DFT code, with a search for lower electronic states (33 atoms): 22 s on 16 vCPUs (AMD EPYC).", "HSE06-D3(BJ) single point of a molecule in the DFT code, with a search for lower electronic states (33 atoms): 10 s on one H200.", "rev-vdW-DF2 single point of a molecule in the DFT code, with a search for lower electronic states, 2 runs (17 atoms): 35 to 55 s each on 8 vCPUs (Intel Xeon).", "optB88-vdW single point of a molecule in the DFT code, with a search for lower electronic states, 2 runs (17 atoms): 35 to 57 s each on 8 vCPUs (Intel Xeon).", "HSE06-D3(BJ) single point of a molecule in the DFT code, with a search for lower electronic states, 2 runs (17 atoms): 30 to 73 s each on 8 vCPUs (AMD EPYC, Intel Xeon).", "rev-vdW-DF2 single point, with a search for lower electronic states, 5 runs (84 to 117 atoms): 104 to 388 s each on 16 vCPUs (AMD EPYC, Intel Xeon).", "optB88-vdW single point, with a search for lower electronic states, 5 runs (84 to 117 atoms): 64 to 288 s each on 16 vCPUs (AMD EPYC, Intel Xeon).", "HSE06-D3(BJ) single point, with a search for lower electronic states, 5 runs (84 to 117 atoms): 632 to 2,354 s each on 16 vCPUs (AMD EPYC, Intel Xeon).", "rev-vdW-DF2 single points on 4 structures in the DFT code, with a search for lower electronic states, 2 runs (117 atoms): 320 to 470 s each on 16 vCPUs (AMD EPYC).", "optB88-vdW single points on 4 structures in the DFT code, with a search for lower electronic states, 2 runs (117 atoms): 1,212 to 1,420 s each on 16 vCPUs (Intel Xeon).", "HSE06-D3(BJ) single points on 4 structures in the DFT code, with a search for lower electronic states, 2 runs (117 atoms): 3,575 to 5,697 s each on 16 vCPUs (AMD EPYC, Intel Xeon).", "a run of the DFT code that needed more memory, 2 runs (100 to 117 atoms): 1,581 to 2,803 s each on 16 vCPUs (AMD EPYC, Intel Xeon).", "ωB97M-V single point, with a search for lower electronic states, 2 runs (100 to 117 atoms): 2,720 to 3,671 s each on 32 vCPUs (AMD EPYC, Intel Xeon).", "search for the lowest product with the learned potential PET-MAD and D3(BJ) (117 atoms): 591 s on 16 vCPUs (AMD EPYC).", "r²SCAN+rVV10 search near a path's top in the DFT code, with the learned potential PET-MAD choosing the steps (117 atoms): 1,752 s on 16 vCPUs (Intel Xeon).", "r²SCAN+rVV10 force constants by finite differences in the DFT code, 23 runs (33 to 117 atoms): 252 to 5,331 s each on 16 vCPUs (AMD EPYC, Intel Xeon).", "ωB97M-V single point, with a search for lower electronic states (84 atoms): 3,094 s on 16 vCPUs (Intel Xeon).", "ωB97M-V single point of a molecule in the DFT code, with a search for lower electronic states (33 atoms): 20 s on one H200.", "r²SCAN+rVV10 force constants by finite differences in the DFT code, 2 runs (17 atoms): 983 to 1,646 s each on 8 vCPUs (Intel Xeon)."]}